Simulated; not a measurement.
{"formula": "BaMnTeO6", "space_group": "P312", "property": "relaxed structure and formation energy", "method": {"name": "r²SCAN+U (U = 1.7 eV on Mn)", "program": "dft", "known_error": "On oxides and halides with a U in our tests, it missed measured formation enthalpies by 0.03 eV per atom and volumes by 1% on average. Its competing phases and elements may have used one too. Put on one zero, their energies agreed within 0.13 meV per atom in nine of ten, but about one magnetic run in fifty ended in another state."}, "notes": ["A learned potential took the relaxation's first steps, and DFT finished it. No distortion of lower symmetry was looked for, except any that an order of spins or orbitals brings, so the crystal may be unstable against one.", "The values with spin–orbit coupling rest on a further run, with no atom moved and the spins started along c. All the others leave it out.", "The hull is built from a list of measured and predicted phases of these elements, in the same method. Most of those were relaxed by a learned potential and then loosely by DFT, which in a few left the potential's cell as it was.", "The energies of the metals with a U, and of O₂, F₂ and Cl₂, each have a shift that is fitted to measured formation enthalpies.", "The formation energy is relative to bcc Ba, Mn's fitted energy, trigonal Te and O₂'s fitted energy.", "Our list of phases has no other structure of this formula, so none was compared.", "Its gap is called direct or indirect in the zone of the magnetic cell, which is twice as large as the crystal's primitive cell and folds its bands.", "In our tests on oxides, the gap in r²SCAN with a U missed measured ones by 0.5 eV on average, and was about as often too wide as too narrow.", "r²SCAN+U can choose the wrong magnetic order, or give one to a crystal that really has none."], "structure": {"cell": {"a": 5.115, "c": 5.824}, "sites": [["Ba", "1a", 0, 0, 0], ["Mn", "1d", "1/3", "2/3", 0.5], ["Te", "1f", "2/3", "1/3", 0.5], ["O", "6l", 0.0028, 0.386, 0.6854]], "relaxed_in": "r²SCAN+U (U = 1.7 eV on Mn)", "before_relaxation": {"source": "a calculated one from the Alexandria database", "space_group": "P312", "cell": {"a": 5.202, "c": 5.867}, "sites": [["Ba", "1a", 0, 0, 0], ["Mn", "1d", "1/3", "2/3", 0.5], ["Te", "1f", "2/3", "1/3", 0.5], ["O", "6l", 0.0015, 0.3868, 0.6877]]}}, "values": {"formation_energy_eV_per_atom": -2.046, "energy_above_hull_meV_per_atom": 0, "band_gap_eV": 2.96, "gap_is_direct": false, "least_direct_gap_eV": 3.0, "density_g_per_cm3": 5.23, "volume_Å3_per_atom": 14.66, "magnetic_order": "antiferromagnetic", "kind_of_order_is_decided_in_this_method": true, "net_moment_μB_per_formula_unit": 0.0, "formation_energy_with_spin_orbit_eV_per_atom": -2.038, "band_gap_with_spin_orbit_eV": 2.95, "dimensions_of_bonding": 3, "is_polar": false, "nearest_neighbours_Å": {"Mn–O": 1.91, "Te–O": 1.93, "Ba–O": 2.69}, "neighbours": {"Ba": "6 O at 2.69 Å [BaO₆ octahedron, angles 79 to 102°]", "Mn": "6 O at 1.91 Å [MnO₆ octahedron, angles 80 to 99°]", "Te": "6 O at 1.93 Å [TeO₆ octahedron, angles 79 to 99°]", "O": "1 Mn at 1.91 Å, 1 Te at 1.93 Å (Mn–O–Te 100°) and 1 Ba at 2.69 Å"}, "lowest_mixture_of_other_formulas": [{"formula": "BaTeO4", "space_group": "Pbcn", "share_of_atoms": 0.667, "formation_energy_eV_per_atom": -2.047, "structure_is_from": "the Materials Project"}, {"formula": "MnO2", "space_group": "P4_2/mnm", "share_of_atoms": 0.333, "formation_energy_eV_per_atom": -1.836, "structure_is_from": "the Materials Project"}], "energy_above_that_mixture_meV_per_atom": -70}, "notes_on_the_results": {"notes": ["Through its 6 O, Ba shares corners with 6 Mn and 6 Te. Through its 6 O, Mn shares edges with 3 Te, and corners with 6 Ba. Through its 6 O, Te shares edges with 3 Mn, and corners with 6 Ba.", "The relaxed crystal is itself among the listed phases, one from Alexandria.", "Occupations of the d shells' natural orbitals, out of 1 for each spin, with U = 1.7 eV on Mn: Mn, majority 0.99 × 3, 0.49 × 2 and minority 0.32 × 2, 0.13 × 2, 0.10."]}, "run_times": {"relaxation_and_ground_state": ["The learned potential PET-OMat, first guess at the structure, which DFT may not use (9 atoms): 11 s on 4 vCPUs (AMD EPYC).", "r²SCAN+U single point, 8 runs (spin-polarised): from 10 s (9 atoms, 100 k-points, light settings) to 32 s (9 atoms, 448 k-points) on 4 vCPUs (AMD EPYC), summing to 2.4 min.", "r²SCAN+U single point (18 atoms, 224 k-points, spin-polarised): 38 s on 16 vCPUs (AMD EPYC).", "r²SCAN+U relaxation (9 atoms, 81 k-points, spin-polarised, 6 steps): 20 s on 4 vCPUs (AMD EPYC).", "r²SCAN+U single point (9 atoms, 81 k-points, light settings): 10 s on 4 vCPUs (AMD EPYC).", "r²SCAN+U single point with band energies, 3 runs (18 atoms, 224 k-points, spin-polarised): from 31 s (bands at 17 k-points) to 41 s (bands at 68 k-points) on 16 vCPUs (AMD EPYC), summing to 1.8 min.", "r²SCAN+U single point with band energies (18 atoms, 24 k-points, bands at 12 k-points, spin-polarised): 27 s on 4 vCPUs (AMD EPYC).", "r²SCAN+U+SOC single point with band energies (18 atoms, 24 k-points, bands at 12 k-points): 66 s on 16 vCPUs (AMD EPYC).", "Together these used 70 vCPU-minutes."]}}